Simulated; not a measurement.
{"formula": "LaTi0.5Rh0.5O3", "space_group": "Pnma", "property": "random alloy", "of": {"alloy": "LaTi1-xRhxO3", "x": 0.5}, "method": {"name": "r²SCAN+U (U = 1.4 eV on Ti) on a special quasirandom cell of 80 atoms, at 0 K and without the entropy of mixing; the gap is HSE06's without spin–orbit coupling, from that cell's highest filled level to its lowest empty one", "program": "The DFT code, and icet 4.0 for the arrangement", "known_error": "In our one test on a magnet of a 4d or 5d metal HSE06's gap was about 2 eV wider than the measured one, and in 44 magnetic insulators of 3d metals it missed by 0.7 eV on average."}, "notes": ["The gap is that of one small arrangement, whose outermost levels may lie on a few atoms, so it can differ in a larger cell.", "HSE06 can hold up the moments of an open d shell, and open a false gap in a compound that is really a metal, or make a real gap far too wide.", "r²SCAN+U can choose the wrong magnetic order for an end member, or give one to a crystal that really has none.", "Spin–orbit coupling is left out, though it is strong on Rh, and can change or remove the moments, and with them the order and any gap.", "The distances are means over each shared site's 6 nearest atoms.", "The formation energy is relative to double hcp La, fcc Rh, Ti's fitted energy and O₂'s fitted energy."], "caution": "Some of these results are doubtful; see the notes after them.", "structure": {"cell": {"a": 5.872, "b": 7.819, "c": 5.573}, "sites": [["La", "4c", 0.0592, 0.25, 0.4866], [{"Ti": 0.5, "Rh": 0.5}, "4a", 0, 0, 0], ["O", "4c", 0.4716, 0.25, 0.591], ["O", "8d", 0.2018, 0.547, 0.6972]], "relaxed_in": "r²SCAN+U", "starting_structure": "one between the relaxed LaTiO3 and LaRhO3, both begun in the structure of LaTiO3, which is a measured one from the Crystallography Open Database"}, "values": {"band_gap_eV": 1.44, "mixing_energy_meV_per_atom": -32.8, "interaction_parameter_eV_per_shared_site": -0.656, "formation_energy_eV_per_atom": -3.06, "net_spin_moment_μB_per_atom": 0.0, "mean_sizes_of_spin_moments_in_atomic_spheres_μB": {"Rh": 0.66}, "density_g_per_cm3": 6.81, "volume_Å3_per_atom": 12.79, "volume_above_vegards_law_percent": 1.7, "mean_nearest_neighbour_distances_Å": {"Ti–O": 1.98, "Rh–O": 2.17}}, "ground_state": {"method": "r²SCAN+U", "program": "dft", "energy_above_hull_meV_per_atom": 100}, "notes_on_the_results": {"notes": ["Among measured and predicted phases the hull is of La2Ti2O7 (P2_1), LaRhO3 (Pnma), La2TiO5 (Pnma) and Rh, and lies 133 meV per atom below the end members in this structure, from which the mixing energy is taken.", "The cell's spins were started in the antiferromagnetic order that was found for LaTiO3, with its ions' orbitals filled as in the end members. No other start was tried, so a lower state may exist, and a real alloy's spins may be disordered. The mixing energy is taken from each end member's own lowest state, which for LaRhO3 has no moments.", "A U can give moments to a compound with one d electron that really has none, as it does the metal SrVO₃, and VO₂, whose ions really pair. An end member here has similarly small moments, so the alloy's values may share that doubt.", "The structure is the supercell's average, in LaTiO3's symmetry, and the atoms lie up to 0.34 Å from its sites. A learned potential took the relaxation's first steps, and DFT finished it."]}, "run_times": {"this_property": ["r²SCAN+U single point, 11 runs (20 atoms): from 8 s (72 k-points, light settings) to 18 s (90 k-points, spin-polarised, light settings) on 4 vCPUs (AMD EPYC), summing to 2.7 min.", "r²SCAN+U single point, 21 runs (spin-polarised): from 9 s (20 atoms, 72 k-points, light settings) to 7.5 min (80 atoms, 48 k-points) on 16 vCPUs (AMD EPYC), summing to 14 min.", "r²SCAN+U search for the lowest filling of the orbitals, 2 runs (20 atoms, 18 k-points, spin-polarised, light settings): 11 to 94 s each on 4 vCPUs (AMD EPYC).", "r²SCAN+U relaxation, 4 runs (spin-polarised): from 22 s (20 atoms, 36 k-points, 8 steps) to 11 min (80 atoms, 3×3×3 k-mesh, 7 steps) on 16 vCPUs (AMD EPYC), summing to 12 min.", "r²SCAN+U single point with band energies, 5 runs (spin-polarised): from 21 s (20 atoms, 150 k-points, bands at 43 k-points) to 22 min (80 atoms, 48 k-points, bands at 122 k-points) on 16 vCPUs (AMD EPYC), summing to 44 min.", "The learned potential PET-MAD, first guess at the structure, which DFT may not use (20 atoms): 12 s on 4 vCPUs (AMD EPYC).", "r²SCAN single point, 3 runs (20 atoms): from 19 s (36 k-points, spin-polarised) to 31 s (192 k-points) on 4 vCPUs (AMD EPYC), summing to 75 s.", "r²SCAN relaxation (20 atoms, 72 k-points, 5 steps): 11 s on 16 vCPUs (AMD EPYC).", "r²SCAN single point with band energies (20 atoms, 150 k-points, bands at 116 k-points): 26 s on 16 vCPUs (AMD EPYC).", "r²SCAN single point with band energies (20 atoms, 150 k-points, bands at 5 k-points): 30 s on 4 vCPUs (AMD EPYC).", "The learned potential PET-OMat, relaxations of the shaken end members, with the choice of their supercell (80 atoms): 28 s on 4 vCPUs (Intel Xeon).", "icet and the learned potential PET-OMat, search for a special quasirandom structure, and its relaxation to start DFT from (80 atoms): 86 s on 4 vCPUs (AMD EPYC).", "r²SCAN+U relaxation, unconverged (80 atoms, 3×3×3 k-mesh, spin-polarised, 6 steps): 55 min on 16 vCPUs (AMD EPYC).", "HSE06 single point with band energies (80 atoms, 8 k-points, bands at 3 k-points, spin-polarised): 8.4 min on 32 vCPUs (AMD EPYC).", "Together these used 39 vCPU-hours.", "Its runs, timed or not, include those on its pure end members."]}}